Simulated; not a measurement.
{"property": "hyperfine couplings of a paramagnetic defect, as ESR and ENDOR would see them", "host": "β-Si₃N₄", "formula": "Si3N4", "defect": "an interstitial N", "symbol": "N_i", "charge": 2, "spin_S": "1/2", "method": "Every coupling is calculated by DFT, and not measured, in the plane-wave PAW program VASP 6.6.1 (a patched build), with the tensors as in Szász, Hornos, Marsman and Gali (Phys. Rev. B 88, 075202). Each is under its method's name: the screened hybrid HSE06; DD-PBE0, an unscreened hybrid with a share of 1/ε∞ = 0.248 of exact exchange (with ε∞ from r²SCAN in our DFT code); the meta-GGA r²SCAN; or the GGA PBEsol. With less exact exchange a trapped carrier tends to spread further. The cell has 168 sites, on r²SCAN's lattice from our DFT code, with the Γ point alone, a cutoff of 400 eV and the PAW files N and Si_GW. The starting structure and the spin came from an earlier search over sites, shapes and spins, in r²SCAN and HSE06 in our DFT code. HSE06 relaxed it at that spin, aiming at forces under 0.05 eV/Å. Each method was then made self-consistent at that one structure and spin, from HSE06's orbitals. The contact term includes VASP's perturbative term for the core's polarisation at N, which VASP finds with a GGA's potential in every method. It leaves out the frozen core's polarisation at Si. The calculation is scalar-relativistic, with no spin–orbit coupling, and so has no g shift and no orbital term. It has no vibrations either. Nuclear spins, moments and abundances are from EasySpin's table, after Stone (IAEA INDC(NDS)-0658 and 0650).", "lab_check": "For nuclei other than transition-metal guests' own, the method passed its check against 73 measured couplings of 45 centres: HSE06's median error in a coupling's size was 7%, with 65 within 30%. DD-PBE0's was 7%, r²SCAN's 10% and PBEsol's 19%. HSE06's median error in 16 measured quadrupole couplings' sizes was 8%, and 58 of 71 centres had the point group of their source's model. Signs weren't checked, and many of the measured values were read from abstracts or from others' tables. Another 8 measured centres have no finished calculation.", "known_error": "In tests in HSE06 on a few centres, the largest coupling of the atom with the most spin changed by up to 7% in a cell twice as large (5 centres, in SiC, AlN, Si₃N₄ and HfO₂), by up to 3% with a higher cutoff and finer grids (9 centres), and by under 1% when relaxed further (10). In the first two of those tests, weaker couplings changed by up to 11% and 6%. All of those were at the Γ point. For five more centres in smaller cells of InGaZnO₄, In₂O₃ and ZnO, three of them at a mean-value point, the higher cutoff and finer grids changed none by over 4%. In narrower gaps the spin reaches further, and the errors are larger: for Se⁺ in Si, in PBEsol, 512 sites on a mesh changed the nearest Si's coupling by about 20%, and a weaker one by over a factor of two. Each PAW file was tested on a few small radicals or free ions, against all-electron X2C in PySCF in the same functional, with the coupling's operator by our own code. Each isotope below has VASP's error in a for the worst test with s-like spin, and for the worst with pure p or d spin, whose a comes from polarisation alone, where there was such a test. Those errors are percentages of the all-electron HSE06 value, and a positive one lies on the side away from zero. With p or d spin, much of r²SCAN's and PBEsol's difference from HSE06 in a is this error in the core's treatment, so b and the atoms' spins compare the functionals more fairly. The field gradients weren't tested in that way. Quadrupole couplings of B, Zn, Ga, Ge and In may be somewhat off. Searching 47 defects again, with three times the random moves, found a state that was over 0.1 eV lower at 5 of their 154 stable charges (3%), all in oxides.", "definitions": "Couplings are for H = S·A·I, with the state's whole spin S, and include the sign of the isotope's magnetic moment. The isotropic part a is the contact term. The axial part b is half of the dipolar principal value of largest size, so an axial tensor has a + 2b along its axis and a − b across it. At g = 2, 28.0 MHz splits a line by 1 mT. Vzz is the electric field gradient's principal value of largest size, and η is |Vxx − Vyy|/|Vzz|. In the methods other than HSE06, b and Vzz are from the principal values whose axes lie nearest to HSE06's. An atom's spin is the net spin, in electrons, of all the space that is nearer to it than to any other atom, so a vacancy's is shared among its neighbours. The parts by angular momentum are those within its PAW sphere, which misses much of a diffuse orbital and can take in some of a neighbour's. Places are in Å from the defect's middle. They and the axes are in the Cartesian frame of the primitive cell below. A small v is a vacancy.", "structure_in_HSE06": {"in_words": "One N lies 0.71 Å from a 3-fold site of N, with 1 N at 1.17 Å and 1 Si at 1.74 Å. Of the host's other atoms, these have drawn apart: Si–N from 1.73 to 2.89 Å.", "atoms_as_element_x_y_z_spin": ["N 0.56 0.16 0.00 0.59", "N -0.56 -0.16 0.00 0.12", "Si 2.06 1.05 0.00 0.00"]}, "spin_on_all_atoms_by_element": {"HSE06": {"N": 0.93, "Si": 0.07}, "DD-PBE0": {"N": 0.93, "Si": 0.07}, "r²SCAN": {"N": 0.93, "Si": 0.07}, "PBEsol": {"N": 0.91, "Si": 0.09}}, "isotopes": {"¹⁴N": {"I": "1", "γ/2π_MHz/T": 3.078, "Q_barn": 0.02044, "natural_abundance_percent": 99.632, "tests_on_radicals": {"with s-like spin": {"all_electron_a_in_HSE06_MHz": 127, "VASP's_error_percent": {"HSE06": 2, "r²SCAN": 13, "PBEsol": 5}}, "with pure p spin": {"all_electron_a_in_HSE06_MHz": 26.2, "VASP's_error_percent": {"HSE06": 6, "r²SCAN": 67, "PBEsol": 22}}, "VASP's_error_in_b_in_HSE06_percent": 3}}, "²⁹Si": {"I": "1/2", "γ/2π_MHz/T": -8.465, "natural_abundance_percent": 4.6832, "tests_on_radicals": {"with s-like spin": {"all_electron_a_in_HSE06_MHz": -416, "VASP's_error_percent": {"HSE06": 1, "r²SCAN": -5, "PBEsol": 2}}, "with pure p spin": {"all_electron_a_in_HSE06_MHz": -145, "VASP's_error_percent": {"HSE06": 3, "r²SCAN": -15, "PBEsol": 8}}, "VASP's_error_in_b_in_HSE06_percent": -1}}}, "about_the_shells": "No symmetry was imposed on the runs. The approximate point group has those of the crystal's operations that keep the nearby atoms within 0.07 Å (0.2 Å in a flexible network, if its bonds match), and the main spins and their couplings within 15%, in HSE06 or on a mesh if one was run. Spins and tensors are averaged over it, since the supercell and its k-point often have less symmetry than the defect. Where they split like nuclei by more than that, the group found is too low. A shell is the nuclei of one element that lie about as far from the defect's middle and whose principal values match within about 5% of the largest, by symmetry or by chance. Its values are their mean, and its place, neighbours and axis are those of one of them. Only the defect's own atoms, those with the most spin and the most strongly coupled are given, and none that lies nearly as close to the defect's image in the next cell. The values are for one frozen structure, whose spin can be gathered on fewer atoms than ESR finds. A real centre that hops or tunnels between like distortions shows their average, and one on another of the host's sites may differ.", "approximate_point_group": "Cs", "shells": [{"nucleus": "¹⁴N", "count": 1, "role": "the defect's own and the one with the most spin in HSE06", "place_Å": "0.56 0.16 0.00", "neighbours": "1 N at 1.17 Å and 1 Si at 1.74 Å", "spin_on_each_atom": {"HSE06": 0.594, "DD-PBE0": 0.595, "r²SCAN": 0.567, "PBEsol": 0.506}, "spin_in_its_sphere_in_HSE06": {"s": 0.018, "p": 0.43}, "isotropic_a_MHz": {"HSE06": 30.9, "DD-PBE0": 30.5, "r²SCAN": 41.7, "PBEsol": 19.2}, "core's_part_of_a_in_HSE06_MHz": -35.7, "axial_b_MHz": {"HSE06": 33.6, "DD-PBE0": 33.7, "r²SCAN": 32.8, "PBEsol": 28.4}, "principal_values_in_HSE06_MHz": [98.1, -5.85, 0.49], "axis_of_b_in_HSE06": "-0.34 0.94 0.00", "quadrupole_coupling_eQVzz/h_MHz": {"HSE06": 4.37, "DD-PBE0": 4.37, "r²SCAN": 4.14, "PBEsol": 4.04}, "η_in_HSE06": 0.05}, {"nucleus": "¹⁴N", "count": 1, "role": "the defect's own", "place_Å": "-0.56 -0.16 0.00", "from_the_nearest_atom_with_the_most_spin_Å": 1.17, "neighbours": "1 N at 1.17 Å and 2 Si at 1.94 Å", "spin_on_each_atom": {"HSE06": 0.121, "DD-PBE0": 0.121, "r²SCAN": 0.122, "PBEsol": 0.133}, "spin_in_its_sphere_in_HSE06": {"s": -0.002, "p": 0.063}, "isotropic_a_MHz": {"HSE06": -7.67, "DD-PBE0": -7.84, "r²SCAN": -3.44, "PBEsol": -4.76}, "core's_part_of_a_in_HSE06_MHz": -5.87, "axial_b_MHz": {"HSE06": 10.0, "DD-PBE0": 10.0, "r²SCAN": 9.33, "PBEsol": 8.62}, "principal_values_in_HSE06_MHz": [-21.3, -14.1, 12.4], "axis_of_b_in_HSE06": "-0.33 0.94 0.00", "quadrupole_coupling_eQVzz/h_MHz": {"HSE06": 3.28, "DD-PBE0": 3.29, "r²SCAN": 2.93, "PBEsol": 2.58}, "η_in_HSE06": 0.3}, {"nucleus": "²⁹Si", "count": 1, "place_Å": "-0.45 -2.10 0.00", "from_the_nearest_atom_with_the_most_spin_Å": 2.48, "neighbours": "4 N at 1.68 to 1.94 Å", "spin_on_each_atom": {"HSE06": 0.031, "DD-PBE0": 0.031, "r²SCAN": 0.032, "PBEsol": 0.033}, "spin_in_its_sphere_in_HSE06": {"s": 0.005, "p": 0.019, "d": 0.006}, "isotropic_a_MHz": {"HSE06": -39.5, "DD-PBE0": -39.7, "r²SCAN": -47.1, "PBEsol": -44.8}, "axial_b_MHz": {"HSE06": -7.93, "DD-PBE0": -7.97, "r²SCAN": -7.91, "PBEsol": -7.83}, "principal_values_in_HSE06_MHz": [-55.3, -31.7, -31.4], "axis_of_b_in_HSE06": "0.16 0.99 0.00"}, {"nucleus": "²⁹Si", "count": 1, "place_Å": "-1.89 1.25 0.00", "from_the_nearest_atom_with_the_most_spin_Å": 2.68, "neighbours": "4 N at 1.67 to 1.94 Å", "spin_on_each_atom": {"HSE06": 0.035, "DD-PBE0": 0.035, "r²SCAN": 0.036, "PBEsol": 0.035}, "spin_in_its_sphere_in_HSE06": {"s": 0.005, "p": 0.018, "d": 0.009}, "isotropic_a_MHz": {"HSE06": -37.4, "DD-PBE0": -37.5, "r²SCAN": -46.2, "PBEsol": -46.7}, "axial_b_MHz": {"HSE06": -7.29, "DD-PBE0": -7.33, "r²SCAN": -7.29, "PBEsol": -6.91}, "principal_values_in_HSE06_MHz": [-51.9, -30.2, -30.0], "axis_of_b_in_HSE06": "0.76 -0.65 0.00"}, {"nucleus": "¹⁴N", "count": 1, "place_Å": "1.41 2.59 0.00", "from_the_nearest_atom_with_the_most_spin_Å": 2.57, "neighbours": "3 Si at 1.67 to 1.74 Å", "spin_on_each_atom": {"HSE06": 0.073, "DD-PBE0": 0.073, "r²SCAN": 0.081, "PBEsol": 0.085}, "spin_in_its_sphere_in_HSE06": {"s": 0.005, "p": 0.054}, "isotropic_a_MHz": {"HSE06": 10.7, "DD-PBE0": 10.7, "r²SCAN": 12.3, "PBEsol": 9.38}, "core's_part_of_a_in_HSE06_MHz": -4.09, "axial_b_MHz": {"HSE06": 4.25, "DD-PBE0": 4.24, "r²SCAN": 4.65, "PBEsol": 4.57}, "principal_values_in_HSE06_MHz": [19.2, 6.54, 6.36], "axis_of_b_in_HSE06": "0.71 0.71 0.00", "quadrupole_coupling_eQVzz/h_MHz": {"HSE06": -1.65, "DD-PBE0": -1.66, "r²SCAN": -1.56, "PBEsol": -1.46}, "η_in_HSE06": 0.15}, {"nucleus": "¹⁴N", "count": 1, "place_Å": "-3.11 0.10 0.00", "from_the_nearest_atom_with_the_most_spin_Å": 3.67, "neighbours": "3 Si at 1.67 to 1.73 Å", "spin_on_each_atom": {"HSE06": 0.022, "DD-PBE0": 0.022, "r²SCAN": 0.025, "PBEsol": 0.028}, "spin_in_its_sphere_in_HSE06": {"s": 0.002, "p": 0.016}, "isotropic_a_MHz": {"HSE06": 3.9, "DD-PBE0": 3.9, "r²SCAN": 4.52, "PBEsol": 3.85}, "core's_part_of_a_in_HSE06_MHz": -1.17, "axial_b_MHz": {"HSE06": 1.35, "DD-PBE0": 1.34, "r²SCAN": 1.48, "PBEsol": 1.58}, "principal_values_in_HSE06_MHz": [6.6, 2.6, 2.52], "axis_of_b_in_HSE06": "0.99 -0.14 0.00", "quadrupole_coupling_eQVzz/h_MHz": {"HSE06": -2.15, "DD-PBE0": -2.15, "r²SCAN": -2.07, "PBEsol": -1.97}, "η_in_HSE06": 0.16}, {"nucleus": "²⁹Si", "count": 1, "place_Å": "2.06 1.05 0.00", "from_the_nearest_atom_with_the_most_spin_Å": 1.74, "neighbours": "4 N at 1.67 to 1.74 Å", "spin_on_each_atom": {"HSE06": -0.002, "DD-PBE0": -0.002, "r²SCAN": -0.004, "PBEsol": 0.002}, "spin_in_its_sphere_in_HSE06": {"s": -0.001, "p": -0.005}, "isotropic_a_MHz": {"HSE06": 5.2, "DD-PBE0": 5.23, "r²SCAN": 6.33, "PBEsol": 2.44}, "axial_b_MHz": {"HSE06": -0.85, "DD-PBE0": -0.86, "r²SCAN": -0.58, "PBEsol": -0.9}, "principal_values_in_HSE06_MHz": [6.54, 5.55, 3.5], "axis_of_b_in_HSE06": "0.82 0.57 0.00"}, {"nucleus": "¹⁴N", "count": 2, "place_Å": "-1.19 -2.28 1.49", "from_the_nearest_atom_with_the_most_spin_Å": 3.35, "neighbours": "3 Si at 1.68 to 1.76 Å", "spin_on_each_atom": {"HSE06": 0.023, "DD-PBE0": 0.023, "r²SCAN": 0.026, "PBEsol": 0.03}, "spin_in_its_sphere_in_HSE06": {"s": 0.001, "p": 0.017}, "isotropic_a_MHz": {"HSE06": 2.97, "DD-PBE0": 2.97, "r²SCAN": 3.66, "PBEsol": 2.55}, "core's_part_of_a_in_HSE06_MHz": -1.29, "axial_b_MHz": {"HSE06": 1.41, "DD-PBE0": 1.4, "r²SCAN": 1.53, "PBEsol": 1.66}, "principal_values_in_HSE06_MHz": [5.79, 1.62, 1.51], "axis_of_b_in_HSE06": "-0.01 0.87 -0.50", "quadrupole_coupling_eQVzz/h_MHz": {"HSE06": -2.04, "DD-PBE0": -2.05, "r²SCAN": -1.92, "PBEsol": -1.82}, "η_in_HSE06": 0.28}], "agreement_between_methods": {"about": "Each is against HSE06. The overlap is 1 − Σ|s − s′|/Σ(|s| + |s′|) over all atoms, and is 1 where their spins are the same. The counts and the mean are over the shells above that have a principal value of 5 MHz or more in HSE06, and the mean is of the changes' sizes, in the principal value whose axis lies nearest to that of HSE06's largest. DD-PBE0 has nearly HSE06's share of exact exchange in this host, so their agreement is little test.", "DD-PBE0": {"overlap_of_the_atoms'_spins": 1.0, "shells_with_the_same_sign_of_a": "8 of 8", "same_strongest_shell": true, "mean_change_in_the_largest_principal_value_percent": 0}, "r²SCAN": {"overlap_of_the_atoms'_spins": 0.97, "shells_with_the_same_sign_of_a": "8 of 8", "same_strongest_shell": true, "mean_change_in_the_largest_principal_value_percent": 15}, "PBEsol": {"overlap_of_the_atoms'_spins": 0.91, "shells_with_the_same_sign_of_a": "8 of 8", "same_strongest_shell": true, "mean_change_in_the_largest_principal_value_percent": 17}}, "host_crystal": {"space_group": "P6_3/m", "primitive_cell_Å": ["0.0000 0.0000 -2.9061", "3.8027 -6.5865 0.0000", "-7.6055 0.0000 0.0000"], "supercell_matrix": [[0, 2, 1], [0, 1, -1], [-4, -1, 0]], "nearest_image_Å": 13.2}, "run_times": ["a rough start in PBEsol or PBEsol+U, an HSE06 relaxation, and the couplings in HSE06 and then in the three other methods, in VASP (169 atoms): 9,293 s on 16 vCPUs (AMD EPYC)."]}